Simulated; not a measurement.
{"material": "amorphous SiO₂/largely crystalline HfO₂ with an oxide layer of 75% Mg and 25% Ca", "family": "dipole layers between amorphous silica and largely crystalline hafnia", "design": {"dopant": "Mg", "codopant": "Ca", "share": 25}, "added_cations_1e14_per_cm2": {"Ca": 1.81, "Mg": 5.44}, "method": "Learned potentials made this structure. NEP89 quenched the two films, and PET-MAD relaxed them, and then, with every mass set to 25 u, melted the middle of the stack at 5000 K, held it at 3200 K for 4.5 ps, cooled it to 1400 K in 9 ps and then to 100 K, and relaxed it. r²SCAN at 500 eV (PAW, Γ point, dipole correction) then relaxed it for up to 12 steps, towards 0.12 eV/Å. Atoms tagged 0 stayed where the potentials put them, and those tagged 2 moved as one body. The undoped stacks' and crystalline oxides' values were calculated beforehand in the DFT code, with the same PAW files. A threshold shift is the vacuum step of a blank, which is the same stack with a layer of HfO₂, less this stack's.", "check_against_measurements": "This method missed its check: for six elements, differences between mean shifts were 0.32 V off, where 0.25 was allowed and predicting no change gives 0.44. That supports a large change's direction, and not its size. The other quantities are unchecked. No measured shift was compared for Ca.", "limits": "There is no silicon channel, gate metal or fixed charge, and the layer was put at the interface by hand. The potentials have no explicit long-range electrostatics. PET-MAD's energies favour large dipoles more than r²SCAN's do, so it probably exaggerates differences between layers. The slab's free faces can set its gap. The melt's height is fixed by an assumed volume for each oxide, which the added thickness mostly repeats.", "note": "This is one small glass. Its step scatters from glass to glass by 0.6 to 1.2 V, depending on the layer, so only the mean of many is a prediction. A state's shares are as the DFT code divides it among the atoms, and another division would give other shares.", "zero_of_the_shifts": "The blank only adds HfO₂ to HfO₂, which should shift nothing, yet its vacuum step lies 0.26 ± 0.05 V from that of the stack with no layer, for an unknown cause. So the zero of these shifts is unsure by about that much, and those from the blank were mostly more negative than the measured ones.", "threshold_shift_of_all_cells_V": {"mean": -0.391, "standard_error": 0.074, "cells": 128, "mean_from_the_stack_with_no_layer": -0.126}, "r2SCAN": {"vacuum_step_hafnia_less_silica_eV": -1.304, "slab_gap_eV": 3.541, "highest_filled_state_shares": {"O": 0.95, "Si": 0.03, "Hf": 0.0, "Mg": 0.01, "Ca": 0.01}, "lowest_empty_state_shares": {"O": 0.46, "Si": 0.0, "Hf": 0.5, "Mg": 0.03, "Ca": 0.0}, "threshold_shift_V": -0.078, "largest_force_left_eV_per_angstrom": 0.095, "dopants": {"Ca": {"effective_coordination_number": 3.99, "oxygen_bond_angstrom": 2.287, "share_of_its_oxygens_on_Si": 0.89, "share_of_its_oxygens_on_Hf": 0.33}, "Mg": {"effective_coordination_number": 3.67, "oxygen_bond_angstrom": 1.965, "share_of_its_oxygens_on_Si": 0.58, "share_of_its_oxygens_on_Hf": 0.42}}, "Si_O_Si_bridges": 41, "oxygens_on_one_Si": 15, "O_O_bonds": 0}, "structure_from_the_learned_potentials": {"cell_angstrom": [10.5, 10.5, 28.0], "elements": "O O O O O O O O Si O Si O O O Si O Si O O Si O Si O O Si Si Si O O O Si O O O Si O Si O O O Si O O O O O O O O Si Si Si Si O Si O O O O Si O O Si O Si O Si O O O Si Si Hf O O Hf Hf O O O O Hf O O O O O Hf O Hf O O O O Hf O O Hf O Hf O Hf O O O O O O Hf O O O O Hf Hf Hf O Hf O O Hf O O O Hf O Hf O O O Hf Hf O O Hf O Hf O O O Hf O Hf O Mg O Ca Mg Mg O O Mg O Ca Mg O Mg O O O", "tags": "0010101011011011001010000001111001010101011010001010001011110011101010112121222212122121111211212112121222112222121121221121221221221121111212111111111111111111", "positions_angstrom": [[5.346, 7.885, 5.381], [6.791, 5.822, 5.781], [9.353, 9.453, 9.444], [0.037, 2.566, 6.597], [8.431, 7.184, 11.251], [3.437, 4.273, 8.015], [0.738, 6.93, 12.81], [1.665, 0.792, 5.628], [1.916, 9.153, 15.503], [7.27, 0.412, 10.296], [1.586, 2.216, 6.391], [7.178, 4.858, 9.709], [1.534, 9.827, 9.781], [2.336, 8.826, 7.127], [8.392, 0.254, 9.173], [1.684, 3.114, 9.866], [7.77, 0.373, 6.229], [4.191, 5.452, 5.757], [8.045, 0.85, 12.747], [1.474, 7.513, 7.603], [7.641, 2.888, 11.142], [8.383, 5.905, 6.051], [7.542, 0.557, 7.825], [5.347, 9.317, 7.577], [9.937, 8.491, 5.841], [5.214, 8.133, 8.692], [2.143, 9.734, 5.766], [3.47, 6.533, 13.514], [3.106, 9.088, 16.659], [3.899, 8.55, 9.488], [0.041, 10.301, 10.26], [5.153, 6.782, 7.776], [8.458, 3.424, 7.916], [2.436, 5.012, 11.431], [2.932, 2.97, 8.83], [5.498, 1.374, 11.881], [5.375, 6.476, 6.179], [6.273, 2.52, 17.345], [8.534, 5.994, 7.676], [2.538, 8.83, 14.001], [9.028, 3.075, 6.418], [5.258, 3.935, 11.599], [9.739, 4.812, 9.86], [8.937, 9.77, 5.93], [2.725, 8.075, 11.581], [9.098, 7.178, 5.304], [3.725, 9.862, 5.325], [1.899, 6.135, 6.824], [9.752, 1.232, 9.592], [8.52, 4.809, 8.786], [6.905, 7.588, 11.206], [2.922, 4.879, 6.585], [5.168, 9.394, 5.948], [10.449, 7.977, 7.295], [7.695, 1.0, 14.334], [0.84, 8.941, 5.062], [6.466, 8.071, 9.673], [0.462, 3.134, 12.127], [0.095, 10.453, 11.811], [1.874, 3.545, 11.46], [6.382, 10.398, 5.515], [2.355, 1.893, 7.777], [2.416, 8.484, 10.055], [4.193, 2.417, 9.714], [7.115, 1.4, 11.541], [8.192, 1.866, 5.721], [4.489, 2.515, 11.312], [2.261, 3.598, 5.793], [1.637, 7.306, 9.212], [8.988, 4.465, 5.566], [2.191, 7.479, 13.033], [6.802, 4.611, 11.296], [3.73, 2.468, 22.513], [6.641, 10.402, 14.791], [2.441, 4.222, 22.883], [5.199, 7.723, 17.571], [1.064, 4.22, 21.413], [10.442, 9.471, 21.117], [7.722, 5.964, 20.923], [7.717, 9.465, 20.922], [5.741, 4.693, 15.396], [3.727, 9.468, 22.514], [9.183, 6.116, 17.206], [5.195, 5.969, 21.116], [4.881, 7.718, 22.934], [6.488, 4.276, 19.266], [2.468, 9.469, 20.931], [5.388, 4.376, 17.451], [5.587, 7.813, 15.506], [10.328, 4.334, 17.22], [7.022, 2.452, 14.433], [7.686, 7.717, 22.875], [6.562, 0.72, 19.344], [6.508, 6.098, 17.473], [1.064, 7.721, 21.415], [9.25, 3.995, 15.583], [2.436, 0.719, 22.885], [2.492, 9.561, 18.718], [3.99, 6.03, 17.07], [3.732, 5.968, 22.511], [9.042, 7.822, 19.084], [6.316, 4.22, 21.408], [1.249, 0.154, 15.37], [10.127, 7.721, 22.938], [4.883, 4.219, 22.936], [2.438, 7.722, 22.887], [8.872, 9.164, 16.875], [1.277, 4.238, 19.254], [8.975, 9.468, 22.506], [2.472, 5.972, 20.93], [10.445, 2.471, 21.117], [5.191, 9.471, 21.118], [3.678, 3.883, 18.387], [8.977, 2.47, 22.507], [7.851, 9.485, 18.763], [10.233, 0.549, 16.792], [4.878, 0.72, 22.938], [2.249, 2.404, 18.789], [7.685, 0.721, 22.871], [10.125, 0.72, 22.935], [7.544, 4.265, 14.6], [6.258, 9.514, 17.438], [7.688, 4.222, 22.884], [6.543, 7.764, 19.269], [6.308, 0.72, 21.406], [7.719, 2.478, 20.923], [10.476, 7.662, 17.494], [10.448, 5.972, 21.122], [10.13, 4.218, 22.937], [1.316, 0.74, 19.411], [1.062, 0.72, 21.413], [8.977, 5.968, 22.509], [8.88, 0.918, 18.3], [3.565, 0.825, 18.298], [6.311, 7.72, 21.405], [0.791, 8.024, 15.696], [2.578, 5.932, 18.689], [1.213, 5.827, 17.22], [1.278, 7.567, 19.163], [2.47, 2.466, 20.931], [7.956, 6.07, 18.843], [5.192, 2.471, 21.118], [7.656, 2.464, 18.851], [8.964, 4.041, 18.658], [4.518, 6.228, 15.093], [7.663, 4.794, 12.72], [0.377, 1.216, 13.461], [7.24, 8.898, 15.763], [9.718, 2.98, 10.582], [5.994, 6.164, 11.431], [9.137, 0.949, 15.105], [4.14, 5.716, 11.837], [3.736, 7.837, 18.93], [4.95, 9.256, 13.693], [10.079, 6.314, 11.352], [3.055, 2.507, 12.082], [5.395, 0.767, 17.716], [0.74, 2.395, 17.254], [6.321, 8.593, 12.292], [0.73, 9.608, 17.75]]}, "structure_after_r2SCAN": {"cell_angstrom": [10.5, 10.5, 28.0], "elements": "O O O O O O O O Si O Si O O O Si O Si O O Si O Si O O Si Si Si O O O Si O O O Si O Si O O O Si O O O O O O O O Si Si Si Si O Si O O O O Si O O Si O Si O Si O O O Si Si Hf O O Hf Hf O O O O Hf O O O O O Hf O Hf O O O O Hf O O Hf O Hf O Hf O O O O O O Hf O O O O Hf Hf Hf O Hf O O Hf O O O Hf O Hf O O O Hf Hf O O Hf O Hf O O O Hf O Hf O Mg O Ca Mg Mg O O Mg O Ca Mg O Mg O O O", "tags": "0010101011011011001010000001111001010101011010001010001011110011101010112121222212122121111211212112121222112222121121221121221221221121111212111111111111111111", "positions_angstrom": [[5.346, 7.885, 5.381], [6.791, 5.822, 5.781], [9.34, 9.434, 9.373], [0.037, 2.566, 6.597], [8.276, 7.145, 11.312], [3.437, 4.273, 8.015], [0.572, 7.028, 12.72], [1.665, 0.792, 5.628], [1.404, 9.346, 15.535], [7.283, 0.365, 10.326], [1.586, 2.216, 6.391], [7.155, 4.869, 9.687], [1.512, 9.939, 9.631], [2.336, 8.826, 7.127], [8.37, 0.229, 9.168], [1.693, 3.165, 9.863], [7.77, 0.373, 6.229], [4.191, 5.452, 5.757], [7.919, 0.979, 12.805], [1.474, 7.513, 7.603], [7.552, 2.896, 11.084], [8.383, 5.905, 6.051], [7.542, 0.557, 7.825], [5.347, 9.317, 7.577], [9.937, 8.491, 5.841], [5.214, 8.133, 8.692], [2.143, 9.734, 5.766], [3.293, 6.83, 13.39], [2.549, 9.29, 16.743], [3.891, 8.504, 9.522], [0.017, 10.299, 10.19], [5.153, 6.782, 7.776], [8.458, 3.424, 7.916], [2.287, 4.924, 11.665], [2.932, 2.97, 8.83], [5.437, 1.338, 11.822], [5.375, 6.476, 6.179], [5.617, 2.784, 17.346], [8.534, 5.994, 7.676], [2.117, 8.981, 14.078], [9.028, 3.075, 6.418], [5.137, 3.92, 11.544], [9.714, 4.824, 9.881], [8.937, 9.77, 5.93], [2.515, 8.439, 11.601], [9.098, 7.178, 5.304], [3.725, 9.862, 5.325], [1.899, 6.135, 6.824], [9.708, 1.227, 9.587], [8.52, 4.809, 8.786], [6.766, 7.579, 11.216], [2.922, 4.879, 6.585], [5.168, 9.394, 5.948], [10.449, 7.977, 7.295], [7.268, 1.132, 14.317], [0.84, 8.941, 5.062], [6.462, 8.114, 9.67], [0.367, 2.955, 12.086], [0.026, 10.318, 11.748], [1.793, 3.438, 11.499], [6.382, 10.398, 5.515], [2.355, 1.893, 7.777], [2.375, 8.603, 10.007], [4.178, 2.361, 9.678], [7.045, 1.414, 11.502], [8.192, 1.866, 5.721], [4.422, 2.475, 11.278], [2.261, 3.598, 5.793], [1.621, 7.363, 9.224], [8.988, 4.465, 5.566], [1.948, 7.712, 12.979], [6.665, 4.637, 11.245], [3.02, 2.754, 22.524], [6.217, 10.49, 14.612], [1.731, 4.507, 22.894], [4.507, 8.031, 17.555], [0.354, 4.506, 21.424], [9.732, 9.756, 21.128], [7.012, 6.249, 20.934], [7.006, 9.751, 20.933], [5.207, 4.882, 15.394], [3.016, 9.754, 22.525], [8.531, 6.371, 17.25], [4.485, 6.255, 21.126], [4.17, 8.004, 22.945], [5.789, 4.539, 19.274], [1.758, 9.754, 20.942], [4.739, 4.648, 17.466], [5.01, 8.062, 15.514], [9.684, 4.607, 17.32], [6.508, 2.546, 14.35], [6.976, 8.003, 22.886], [5.884, 1.001, 19.356], [5.828, 6.383, 17.498], [0.353, 8.007, 21.426], [8.598, 4.165, 15.703], [1.725, 1.004, 22.896], [1.839, 9.816, 18.771], [3.348, 6.294, 17.045], [3.022, 6.254, 22.522], [8.364, 8.094, 19.123], [5.605, 4.506, 21.419], [0.747, 0.353, 15.423], [9.417, 8.007, 22.949], [4.172, 4.505, 22.947], [1.728, 8.007, 22.898], [8.253, 9.394, 16.926], [0.582, 4.509, 19.266], [8.265, 9.754, 22.517], [1.762, 6.258, 20.941], [9.734, 2.757, 21.128], [4.481, 9.757, 21.129], [3.007, 4.178, 18.404], [8.267, 2.756, 22.518], [7.188, 9.761, 18.77], [9.7, 0.85, 16.877], [4.168, 1.006, 22.949], [1.604, 2.679, 18.818], [6.975, 1.007, 22.882], [9.415, 1.005, 22.946], [6.996, 4.366, 14.605], [5.616, 9.812, 17.411], [6.978, 4.508, 22.895], [5.849, 8.076, 19.269], [5.598, 1.006, 21.417], [7.009, 2.763, 20.934], [9.818, 7.933, 17.497], [9.737, 6.257, 21.133], [9.419, 4.504, 22.948], [0.609, 1.034, 19.41], [0.352, 1.006, 21.424], [8.266, 6.253, 22.52], [8.226, 1.198, 18.298], [2.898, 1.084, 18.349], [5.601, 8.006, 21.416], [0.228, 8.268, 15.73], [1.921, 6.206, 18.695], [0.566, 6.091, 17.243], [0.596, 7.832, 19.186], [1.76, 2.752, 20.942], [7.275, 6.361, 18.861], [4.482, 2.757, 21.128], [6.991, 2.729, 18.861], [8.28, 4.32, 18.723], [4.035, 6.445, 15.112], [7.394, 4.798, 12.736], [-0.153, 1.108, 13.421], [6.658, 9.105, 15.797], [9.628, 2.977, 10.559], [5.817, 6.164, 11.318], [8.63, 1.153, 15.203], [3.986, 5.715, 11.879], [3.069, 8.071, 18.975], [4.589, 9.289, 13.493], [9.948, 6.34, 11.33], [3.0, 2.403, 12.046], [4.723, 1.044, 17.734], [0.146, 2.685, 17.274], [6.127, 8.55, 12.295], [0.117, 9.848, 17.785]]}, "run_times": ["melt and quench of 2 cells with the learned potential PET-MAD, 64 runs (160 atoms): 2,763 to 6,867 s each on 4 vCPUs (AMD EPYC).", "r²SCAN relaxation, 128 runs (160 atoms): 96 to 1,149 s each on 16 vCPUs (AMD EPYC, Intel Xeon).", "HSE06 single point, 4 runs (160 atoms): 396 to 776 s each on 16 vCPUs (AMD EPYC, Intel Xeon)."]}